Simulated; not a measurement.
{"formula": "FeSbS", "space_group": "P2_1/c", "property": "Seebeck coefficient against doping and temperature", "of": {"carriers": "electrons"}, "method": {"name": "Boltzmann equation at a constant relaxation time, on HSE06's bands with spin–orbit coupling, as our own script fitted them to its levels and r²SCAN's", "program": "The DFT code and BoltzTraP2 26.3.1", "known_error": "In our tests on 16 doped crystals with gaps under 1 eV in r²SCAN, it missed 66 measured coefficients by 20 μV/K in the median, and nine in ten by under 70."}, "notes": ["BoltzTraP2 interpolated the bands from 783 k-points that symmetry leaves distinct, and misses further points near the edges by about 2 meV.", "Each mass is that of one parabolic band with as many electrons and the same conductivity or Seebeck coefficient. Those are of the electrons alone, and count the undoped crystal's own among them.", "The values without an axis are for grains of all orientations side by side. In so low a symmetry the axes are the conductivity's principal ones, which are found anew at each doping and temperature.", "While one sign of carrier conducts, the coefficient depends on how the relaxation time changes with energy, and not on its length. The second set of values has scattering in proportion to the density of states, which in doped crystals missed measurements by more, nearly always falling short, and sometimes had the wrong sign.", "Doping only moves the Fermi level in the static crystal's bands, which is crude at 10²¹ per cm³. Phonon drag and polarons are left out, and whether the crystal can be so doped or so heated isn't calculated."], "caution": "Some of these results are doubtful; see the notes after them.", "values": {"seebeck_coefficient_microvolt_per_K": null}, "structure": {"cell": {"a": 6.018, "b": 5.908, "c": 5.996, "beta": 112.19}, "sites": [["Fe", "4e", 0.1986, 0.0169, 0.1972], ["Sb", "4e", 0.3527, 0.6319, 0.1305], ["S", "4e", 0.1415, 0.137, 0.8288]], "relaxed_in": "r²SCAN", "starting_structure": "a measured one from the Crystallography Open Database"}, "ground_state": {"method": "r²SCAN", "program": "dft", "energy_above_hull_meV_per_atom": 114, "magnetic_order": "none"}, "notes_on_the_results": {"notes": ["The fit to HSE06's levels misses by more than our check allows. So the figures are only a guide, and aren't counted as this crystal's values.", "The bands are r²SCAN's, corrected by a fit to HSE06's own levels at 64 k-points. Near the edges the fit misses a point that is left out of it by about 50 meV, on average.", "The bands have a gap of 1.24 eV, against a gap of 0.84 eV in r²SCAN with spin–orbit coupling.", "Within 0.3 eV of their bottom, the conduction bands have minima at a point near k = (0.19, 0.35, 0.13) (2 valleys) and at a point near k = (0.21, 0.5, 0.15) (2 valleys, 0.06 eV higher). Here k is in the reciprocal axes of the conventional cell. Near the valence band's top the fit misses one of HSE06's own levels by 100 meV. Valleys with a barrier of under 15 meV between them count as one.", "The undoped crystal's own electrons and holes change the coefficient by 10 μV/K or more up to 10¹⁸ per cm³ at 900 K, and the second set's often at heavier doping and lower temperature too. Those values hang on the gap, and on giving electrons and holes the same relaxation time.", "The undoped values hang on the gap, and the coefficient above all on the assumption that electrons and holes have the same relaxation time. At 300 and 600 K the gap is too wide for the sums to give them.", "The highest power factor is sought among the dopings of 10¹⁷ to 10²¹ per cm³ that give the coefficient the carriers' own sign, and leave the Fermi level within 0.5 eV of the gap. At 300, 600 and 900 K it is still rising at one of those limits.", "The remaining notes are on the crystal's structure and ground state.", "Without spin–orbit coupling, a narrow gap in r²SCAN of a compound of Sb, Te, Hg or Tl can be too wide as well as too narrow."]}, "run_times": {"this_property": ["r²SCAN+SOC single point with band energies, 12 runs (12 atoms, 96 k-points): from 14 s (bands at 10 k-points) to 38 s (bands at 97 k-points) on 16 vCPUs (AMD EPYC), summing to 6.1 min.", "Gaussian-process model of a hybrid's correction to the bands, 5 runs: 4 to 8 s each on 4 vCPUs (AMD EPYC), summing to 31 s.", "HSE06+SOC single point with band energies, 5 runs (12 atoms, 3×3×3 k-mesh, light settings): from 2.2 min (bands at 9 k-points) to 2.8 min (bands at 12 k-points) on 16 vCPUs (AMD EPYC), summing to 12 min.", "BoltzTraP2, band interpolation and Boltzmann transport (12 atoms, 12 bands, 783 irreducible k-points): 34 s on 4 vCPUs (AMD EPYC).", "BoltzTraP2, band interpolation and search for valleys (12 atoms, 12 bands, 783 irreducible k-points): 23 s on 4 vCPUs (AMD EPYC).", "Together these used 5.0 vCPU-hours."]}}